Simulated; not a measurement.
{"formula": "Pb3HgI6Br2", "space_group": "C2/m", "property": "electric field gradients and quadrupole couplings", "method": {"name": "r²SCAN+rVV10", "program": "dft", "known_error": "These runs use's own PAW data, which differ from the ground state's."}, "notes": ["The gradients are for atoms at rest. Vzz is the tensor's principal value of largest size. A coupling is the size of eQVzz/h, for the isotope's tabulated quadrupole moment Q (Stone, IAEA, INDC(NDS)-0833, 2021). A site's number counts its element's sites in the structure's order.", "Spin–orbit coupling is left out, which can move the gradients at and beside Pb, Hg and I. In our tests it moved some heavy elements' by next to nothing, and Bi's in Bi₂Se₃ by over half.", "The remaining notes are on the crystal's structure and ground state.", "With spin–orbit coupling a gap in r²SCAN+rVV10 is usually too narrow, so it needn't be nearer the real one than the gap without."], "caution": "The crystal's structure or ground state is in some doubt; see the notes after the results.", "values": {"sites": {"Pb1": {"Vzz_1e21_V_per_m2": 10.0, "asymmetry": 0.07}, "Pb2": {"Vzz_1e21_V_per_m2": 12.7, "asymmetry": 0.39}, "Hg": {"Vzz_1e21_V_per_m2": -7.08, "asymmetry": 0.3, "Vzz_axis": "towards a neighbouring I", "isotope": "201Hg", "quadrupole_coupling_size_MHz": 66.2, "highest_NQR_line_MHz": 33.6}, "I1": {"Vzz_1e21_V_per_m2": 16.8, "asymmetry": 0.08, "isotope": "127I", "quadrupole_coupling_size_MHz": 280, "highest_NQR_line_MHz": 83.7}, "I2": {"Vzz_1e21_V_per_m2": -33.3, "asymmetry": 0.69, "isotope": "127I", "quadrupole_coupling_size_MHz": 554, "highest_NQR_line_MHz": 154}, "Br": {"Vzz_1e21_V_per_m2": -17.4, "asymmetry": 0.71, "isotope": "79Br", "quadrupole_coupling_size_MHz": 130, "highest_NQR_line_MHz": 70.1}}}, "structure": {"cell": {"a": 15.297, "b": 8.952, "c": 7.035, "beta": 94.25}, "sites": [["Pb", "2a", 0, 0, 0], ["Pb", "4f", 0.25, 0.25, 0.5], ["Hg", "2d", 0, 0.5, 0.5], ["I", "4i", 0.3533, 0, 0.7561], ["I", "8j", 0.0867, 0.2567, 0.7572], ["Br", "4i", 0.1709, 0, 0.2487]], "relaxed_in": "r²SCAN+rVV10", "starting_structure": "a calculated one from the Alexandria database"}, "ground_state": {"method": "r²SCAN+rVV10", "program": "dft", "energy_above_hull_meV_per_atom": 59, "magnetic_order": "none"}, "notes_on_the_results": {"notes": ["We haven't compared a gradient at Pb1, Pb2 and Hg with measurement, so the known error doesn't cover it.", "The remaining notes are on the crystal's structure and ground state.", "Spin–orbit coupling narrows the gap in r²SCAN+rVV10 little, if at all. In our tests on such compounds of Pb, Bi or Po, that gap was typically 20 to 30% narrower than HSE06's, which may itself be too wide."]}, "run_times": {"this_property": ["r²SCAN+rVV10 single point with electric field gradients (12 atoms, 90 k-points): 43 s on 4 vCPUs (Intel Xeon)."]}}